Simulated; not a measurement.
{"formula": "NaY2IrO6", "space_group": "P2_1/c", "property": "altermagnetism and spin splitting", "method": {"name": "r²SCAN", "program": "dft", "known_error": "Its classing of a given order agreed with a second analysis for all 137 antiferromagnets in our tests, so it is as sure as the calculated order and structure."}, "notes": ["These values belong to the calculated collinear order, which may well not be the real one, and another order would have others.", "The values leave out spin–orbit coupling.", "The remaining notes are on the crystal's structure and ground state.", "The magnetic orders were compared without spin–orbit coupling, which is strong on Ir, and can change which is lowest.", "r²SCAN can choose the wrong magnetic order, or give one to a crystal that really has none."], "caution": "The crystal's structure or ground state is in some doubt; see the notes after the results.", "values": {"is_altermagnet": false, "largest_spin_moment_within_a_sphere_μB": 0.84, "best_other_order_less_best_altermagnet_meV_per_magnetic_atom": -9.7}, "structure": {"cell": {"a": 5.381, "b": 5.77, "c": 9.314, "beta": 122.67}, "sites": [["Na", "2a", 0, 0, 0], ["Y", "4e", 0.2171, 0.0748, 0.7397], ["Ir", "2d", 0.5, 0, 0.5], ["O", "4e", 0.1391, 0.1738, 0.4419], ["O", "4e", 0.2659, 0.7198, 0.4208], ["O", "4e", 0.4043, 0.0666, 0.2655]], "relaxed_in": "r²SCAN", "starting_structure": "a guess, made by putting other elements into another crystal's structure, and relaxing or resizing it with learned potentials"}, "ground_state": {"method": "r²SCAN", "program": "dft", "energy_above_hull_meV_per_atom": 38, "magnetic_order": "antiferromagnetic"}, "notes_on_the_results": {"notes": ["In the calculated order, spins are opposed in all of the Ir–Ir pairs at 5.38 Å and in all at 5.48 Å. The real crystal's pattern can be another.", "It isn't an altermagnet, since a translation takes one spin's atoms to the other's, which makes the two spins' bands the same at every k-point. Of the orders that were searched, the best altermagnet lies 9.7 meV per Ir higher. That compares the best order of each sort on the structure and k-points of the search's rougher runs, and so leaves out what each gains by relaxing.", "The remaining notes are on the crystal's structure and ground state.", "The ground state's band edges weren't searched for again with spin–orbit coupling, so its gap with that may be too wide.", "Without a U, the gap in r²SCAN of a compound with moments on an open d shell can be several times too narrow.", "By the formula's charges, its Ir has four 5d electrons, and in an octahedron spin–orbit coupling usually leaves such an ion with no moment (J = 0). So the real crystal may well have no moments on Ir, and no order of them. In our tests K₂OsBr₆ and Ba₂YIrO₆ kept their moments even with the coupling, though both are really non-magnetic (Warzanowski et al., doi:10.1103/PhysRevB.108.125120, 2023; and Hammerath et al., arXiv:1707.06027, 2017)."]}}